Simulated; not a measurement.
{"formula": "RuAs2", "space_group": "Pnnm", "property": "each d shell's own U and V, and the gap and moments with them", "method": {"name": "linear response for U and V in r²SCAN, starting from the crystal as relaxed in r²SCAN", "program": "dft", "settings": {"element": "Ru"}, "run_in": "r²SCAN+U+V", "as_run": ["The DFT code calculated U and V by linear response in r²SCAN, without spin and with no atom moved, and repeated that until they were self-consistent."], "by_quantity": ["band gap: r²SCAN with its own U and V"], "in_general": "U, the repulsion within a d shell, and V, that with the ligands' p shells, come from their occupations' response to shifted levels, self-consistently in r²SCAN, on the ground state's structure and magnetic order. A U belongs to its functional and orbitals, here the 2+ ions'. Gaps missed measured ones by 0.4 eV on average in chlorides, bromides and chalcogenides, and 1 in oxides. MnF₂'s is over 3 eV too narrow. The DFT code calculates the states, their responses and each U and V. Our own scripts take means, gaps and orbitals' shares from its outputs, and the middle of any V that it gives only as a range.", "caveats": ["U and V are calculated, but the orbitals on which they act were chosen here partly for giving gaps nearer to some measured ones, perhaps including this crystal's."]}, "notes": ["The DFT code calculated U and V by linear response in r²SCAN, without spin and with no atom moved, and repeated that until they were self-consistent."], "values": {"mean_U_by_linear_response_in_r²SCAN_in_eV": 5.35, "mean_V_to_the_ligands_by_linear_response_in_r²SCAN_in_eV": 0.48, "band_gap_by_r²SCAN+U+V_in_eV": 0.61, "band_gap_by_r²SCAN+U_with_its_own_U_and_no_V_in_eV": 0.53, "largest_moment_of_an_atom_by_r²SCAN+U+V_in_μB": 0}, "structure": {"cell": {"a": 5.435, "b": 6.202, "c": 3.001}, "sites": [["Ru", "2a", 0, 0, 0], ["As", "4g", 0.1708, 0.3668, 0]], "relaxed_in": "r²SCAN", "starting_structure": "a measured one from the Crystallography Open Database"}, "notes_on_the_results": {"notes": ["U: Ru 5.35 eV. V: Ru–As 0.54 eV at 2.46 Å and 0.45 eV at 2.48 Å.", "Raising the d levels of one Ru atom drives electrons out of its shell at 0.554 per eV with the potential held, and at 0.148 once the other electrons have responded. U is roughly the difference of those two rates' reciprocals.", "Occupations of the natural d orbitals, out of 1: Ru, 7.12 electrons, 0.92, 0.90, 0.65, 0.63, 0.47 of each spin.", "Band gap: U and V give 0.61 eV, the same U alone gives 0.53 eV, and plain r²SCAN gives 0.56 eV.", "Within 0.3 eV of the k-mesh's band edges, the valence band is 95% As p, and the conduction band 60% Ru d and 35% As p. Here d is counted on the 2+ ions' orbitals."]}, "run_times": {"this_calculation": ["r²SCAN+U+V self-consistent Hubbard parameters by DFPT with ground states and bands (6 atoms, 24 k-points, 4-point q-mesh): 97 s on 4 vCPUs (AMD EPYC)."]}}